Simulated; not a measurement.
{"formula": "MoSe2", "space_group": "P6_3/mmc", "property": "a dopant's or impurity's charge states, levels and formation energy", "of": {"defect": "interstitial Si"}, "series": ["Guests between the atoms in MoSe2 (P6_3/mmc)", "Si between the atoms in different crystals"], "results": {"r²SCAN+rVV10": {"method": {"name": "r²SCAN+rVV10 supercell at one k-point, searched from several starting structures in PBEsol, corrected for its size, and set against HSE06's band edges, with the energies of the states that are stable or nearly so from a larger supercell of 114 atoms at four k-points", "program": "VASP 6.6.1 for the supercells and the alignment of the band edges, and our DFT code for the host's permittivities, gap in HSE06 and competing phases, with our own scripts for the search, the relaxations and the size correction", "known_error": "As it's run here, against 10 measured levels of interstitials (all in Si or Ge), this method was 0.08 eV off on average, or 7% of the gap (18% at worst), where guessing mid-gap is 27% off. Any that it didn't find in the gap (2) count as at its edge. That passed our mark. The tests of the method as it's run here weren't blind: the calculation, and our rules for which values count, were refined after results on those cases had been seen, though nothing was fitted to them. Formation energies were checked only for 8 interstitial 3d metals in Si, and were 0.43 eV (16%) from measured ones on average, and mostly too low.", "formation_energies": "They are VASP's, all lowered by 0.08 eV, which is our DFT code's difference from it on single points at a charge of 0, each with its own elements. That is because VASP's PAW files here are lighter."}, "values": {"host_band_gap_in_HSE06_eV": 1.39, "stable_charges": [2, 0, -2], "transition_levels": [{"charges": "+2/0", "above_valence_band_eV": 0.62, "below_conduction_band_eV": 0.77}, {"charges": "0/-2", "above_valence_band_eV": 1.07, "below_conduction_band_eV": 0.32}], "formation_energy_with_fermi_level_at_valence_band_top_eV": {"+2": 2.23, "+1": 2.98, "0": 3.48, "-1": 4.82, "-2": 5.62}, "formation_energy_with_fermi_level_in_mid_gap_eV": 3.48, "growth_for_these_energies": {"favours_the_defect": "most", "chemical_potentials_from_elements_at_0_K_eV": {"Si": -0.24}, "in_equilibrium_with": ["solid MoSi₂ from the Materials Project", "solid SiSe₂ (structure by analogy)"]}, "capture_of_a_carrier": {"check_of_the_relaxation_energy": {"method": "r²SCAN+rVV10 in VASP, on its own structures, corrected for each cell's size", "in_the_first_supercell_at_one_k_point_eV": 0.03, "in_114_atoms_with_four_k_points_eV": 0.03}, "charge_before": 1, "captures": "hole", "zero_phonon_line_eV": 0.75, "relaxation_energy_eV": 0.03, "mean_phonon_energy_meV": null, "huang_rhys_factor": null, "classical_barrier_to_nonradiative_capture_eV": null, "emission_peak_if_radiative_eV": 0.73, "emission_width_at_300_K_eV": 0.09}}, "bader_charges": {"method": "Bader's partition of r²SCAN+rVV10's density in our DFT code, on VASP's structures and spins, in units of e. They are usually much smaller than formal charges.", "by_the_cell's_charge": {"+2": {"guest": 1.12, "nearest_neighbours": [{"element": "Se", "count": 6, "mean_charge": -0.62, "in_the_perfect_crystal": -0.53}]}, "0": {"guest": 1.66, "nearest_neighbours": [{"element": "Mo", "count": 3, "mean_charge": 0.56, "in_the_perfect_crystal": 1.07}, {"element": "Se", "count": 6, "mean_charge": -0.53, "in_the_perfect_crystal": -0.53}]}, "−2": {"guest": 1.0, "nearest_neighbours": [{"element": "Mo", "count": 3, "mean_charge": 0.77, "in_the_perfect_crystal": 1.07}, {"element": "Se", "count": 1, "mean_charge": -1.04, "in_the_perfect_crystal": -0.53}]}}}, "second_code": {"method": "Our DFT code repeated the stable states in r²SCAN+rVV10 as single points on VASP's structures and spins, with its own PAW files and its own energies of the elements. It then searched each for a lower electronic state, with the spin free and the atoms held. The structures, the band edges, any change in a larger supercell and any hydrogen-like estimate are taken from the first calculation, so those aren't checked.", "levels_above_valence_band": {"(+2/0)": {"VASP_eV": 0.62, "dft_eV": 0.61, "difference_as_percent_of_the_gap": -0.8}, "(0/−2)": {"VASP_eV": 1.07, "difference_as_percent_of_the_gap": 1.9}}, "formation_energy_from_the_elements_in_mid_gap": {"VASP_eV": 3.31, "dft_eV": 3.23, "difference_as_percent": -2.4}, "search_by_charge": {"+2": "It found no state more than 0.05 eV lower.", "0": "It found no state more than 0.05 eV lower.", "−2": "It found no state more than 0.05 eV lower."}}}, "HSE06": {"method": {"name": "HSE06 supercell at one k-point, with the atoms relaxed from where r²SCAN+rVV10 left them after a search in PBEsol, and corrected for its size, with r²SCAN+rVV10's changes of energy in a larger supercell of 114 atoms at four k-points", "program": "Our DFT code, after the semilocal runs in VASP 6.6.1, with our own scripts for the search, the relaxations and the size correction", "known_error": "As it's run here, against 9 measured levels of interstitials (all in Si or Ge), this method was 0.13 eV off on average, or 12% of the gap (28% at worst), where guessing mid-gap is 26% off. Any that it didn't find in the gap (2) count as at its edge. That missed our pass mark, since it lacked over a fifth of the levels. It gave no value for 1 more. The tests of the method as it's run here weren't blind: the calculation, and our rules for which values count, were refined after results on those cases had been seen, though nothing was fitted to them."}, "values": {"host_band_gap_eV": 1.41, "stable_charges": [2, 0, -2], "transition_levels": [{"charges": "+2/0", "above_valence_band_eV": 0.3, "below_conduction_band_eV": 1.11}, {"charges": "0/-2", "above_valence_band_eV": 1.22, "below_conduction_band_eV": 0.2}]}}, "DD-RSH-CAM": {"method": {"name": "DD-RSH-CAM supercell at one k-point, with the atoms relaxed from where r²SCAN+rVV10 left them after a search in PBEsol, and corrected for its size, with r²SCAN+rVV10's changes of energy in a larger supercell of 114 atoms at four k-points", "program": "Our DFT code, after the semilocal runs in VASP 6.6.1, with our own scripts for the search, the relaxations and the size correction", "known_error": "As it's run here, against 9 measured levels of interstitials (all in Si or Ge), this method was 0.23 eV off on average, or 20% of the gap (54% at worst), and mostly too high, where guessing mid-gap is 26% off. Any that it didn't find in the gap (2) count as at its edge. That missed our pass mark, since it lacked over a fifth of the levels. It gave no value for 1 more. The tests of the method as it's run here weren't blind: the calculation, and our rules for which values count, were refined after results on those cases had been seen, though nothing was fitted to them."}, "values": {"host_band_gap_eV": 1.38, "stable_charges": [2, 0, -2], "transition_levels": [{"charges": "+2/0", "above_valence_band_eV": 0.36, "below_conduction_band_eV": 1.02}, {"charges": "0/-2", "above_valence_band_eV": 1.19, "below_conduction_band_eV": 0.2}]}}}, "formation_energy_from_the_elements_in_mid_gap": {"about": "The guest comes from its element at 0 K, and any atom that it replaces returns to its own, so no compound limits their chemical potentials. The Fermi level is in the middle of HSE06's gap, and each method has its own lowest charge there. The elements have r²SCAN's structures and magnetic orders in each method, but for weak moments and moves worth under 0.05 eV, and any change that r²SCAN found in a larger supercell is added in each. Unless it's noted otherwise, the r²SCAN and rev-vdW-DF2 values are VASP's, shifted by our DFT code's difference from it on single points in r²SCAN. The HSE06 value comes from the same code and supercells as its levels, with no dispersion forces. The rev-vdW-DF2 value comes from single points in VASP on r²SCAN's structures and spins, at each charge within 0.5 eV of the lowest in r²SCAN. HSE06's and rev-vdW-DF2's formation energies haven't been checked against measurements. The charge in mid-gap is 0 in r²SCAN+rVV10, 0 in HSE06, +2 in rev-vdW-DF2.", "r²SCAN+rVV10": {"program": "VASP, shifted towards our DFT code", "charge": 0, "energy_eV": 3.23}, "HSE06": {"program": "our DFT code", "charge": 0, "energy_eV": 2.84, "by_charge_with_fermi_level_at_valence_band_top_eV": {"+2": 2.23, "0": 2.84, "−2": 5.27}}, "rev-vdW-DF2": {"program": "VASP, shifted towards our DFT code", "charge": 2, "energy_eV": 3.09}, "agreement": {"on_the_sign": "they agree", "spread_eV": 0.39, "spread_as_percent_of_the_mean_size": 13}}, "explaining_quantities": {"about": "These are for the first supercell, and the charges that came out stable, except those whose energy is only an estimate. Each functional relaxes from the last one's structure, and stops once it's predicted to gain under 8 meV more (16 in r²SCAN, after its first step), so distances may be a few hundredths of an Å off its own minimum, or still the last one's. One k-point can split bonds that should be equal, by as much as 6% for a soft centre in a narrow gap, and so a splitting of that size doesn't show a real distortion. A guest's move off its site may be false too. Orbitals are Kohn–Sham ones at the supercell's one k-point, which misses the band edges, and count from that functional's own valence-band top with no correction for the cell's charge, so they aren't transition levels. The nearest atoms needn't all be bonded.", "host_band_edges_on_r²SCAN+rVV10's_structure_with_the_mean_potentials_aligned": {"r²SCAN+rVV10": {"valence_band_top_eV": 0.0, "conduction_band_bottom_eV": 0.98}, "HSE06": {"valence_band_top_eV": -0.24, "conduction_band_bottom_eV": 1.15}}, "host_static_permittivity_in_r²SCAN_principal_values": [6.8, 16.4, 16.4], "r²SCAN+rVV10": {"moments_and_shares": "within VASP's atomic spheres", "by_charge": {"+2": {"no_atom_moved_in_this_functional": true, "nearest_atoms_Å": {"Se": [2.54, 2.54, 2.55, 2.55, 2.55, 2.55]}, "largest_move_of_a_host_atom_Å": 0.06, "the_cell's_moment_μB": 0, "highest_filled_orbital": {"eV": -0.25, "percent_on_the_guest": 1}, "lowest_empty_orbital": {"eV": 0.87, "percent_on_the_guest": 10}}, "0": {"no_atom_moved_in_this_functional": true, "nearest_atoms_Å": {"Mo": [2.26, 2.27, 2.27], "Se": [2.54, 2.54, 2.54, 2.54, 2.55, 2.56]}, "largest_move_of_a_host_atom_Å": 0.36, "the_cell's_moment_μB": 0, "highest_filled_orbital": {"eV": -0.26, "percent_on_the_guest": 1}, "lowest_empty_orbital": {"eV": 1.2, "percent_on_the_guest": 0}}, "-2": {"nearest_atoms_Å": {"Se": [2.1], "Mo": [2.39, 2.4, 2.4]}, "largest_move_of_a_host_atom_Å": 1.31, "the_cell's_moment_μB": 0, "highest_filled_orbital": {"eV": 0.32, "percent_on_the_guest": 1}, "lowest_empty_orbital": {"eV": 1.27, "percent_on_the_guest": 0}}}}, "HSE06": {"moments_and_shares": "Hirshfeld's and Voronoi's, in our DFT code", "by_charge": {"+2": {"no_atom_moved_in_this_functional": true, "nearest_atoms_Å": {"Se": [2.55, 2.56, 2.56, 2.56, 2.56, 2.57]}, "largest_move_of_a_host_atom_Å": 0.06, "the_cell's_moment_μB": 0, "highest_filled_orbital": {"eV": -0.26, "percent_on_the_guest": 2}, "lowest_empty_orbital": {"eV": 1.25, "percent_on_the_guest": 15}}, "0": {"nearest_atoms_Å": {"Mo": [2.25, 2.26, 2.26], "Se": [2.52, 2.52, 2.53, 2.53, 2.54, 2.54]}, "largest_move_of_a_host_atom_Å": 0.35, "the_cell's_moment_μB": 0, "highest_filled_orbital": {"eV": -0.31, "percent_on_the_guest": 1}, "lowest_empty_orbital": {"eV": 1.65, "percent_on_the_guest": 0}}, "-2": {"nearest_atoms_Å": {"Se": [2.09], "Mo": [2.4, 2.41, 2.41]}, "largest_move_of_a_host_atom_Å": 1.33, "the_cell's_moment_μB": 0, "highest_filled_orbital": {"eV": 0.29, "percent_on_the_guest": 5}, "lowest_empty_orbital": {"eV": 1.67, "percent_on_the_guest": 0}}}}, "DD-RSH-CAM": {"moments_and_shares": "Hirshfeld's and Voronoi's, in our DFT code", "by_charge": {"+2": {"no_atom_moved_in_this_functional": true, "nearest_atoms_Å": {"Se": [2.55, 2.56, 2.56, 2.56, 2.56, 2.57]}, "largest_move_of_a_host_atom_Å": 0.06, "the_cell's_moment_μB": 0, "highest_filled_orbital": {"eV": -0.25, "percent_on_the_guest": 1}, "lowest_empty_orbital": {"eV": 1.25, "percent_on_the_guest": 15}}, "0": {"nearest_atoms_Å": {"Mo": [2.25, 2.26, 2.26], "Se": [2.52, 2.52, 2.53, 2.53, 2.54, 2.54]}, "largest_move_of_a_host_atom_Å": 0.35, "the_cell's_moment_μB": 0, "highest_filled_orbital": {"eV": -0.29, "percent_on_the_guest": 1}, "lowest_empty_orbital": {"eV": 1.63, "percent_on_the_guest": 0}}, "-2": {"nearest_atoms_Å": {"Se": [2.1], "Mo": [2.4, 2.41, 2.41]}, "largest_move_of_a_host_atom_Å": 1.33, "the_cell's_moment_μB": 0, "highest_filled_orbital": {"eV": 0.29, "percent_on_the_guest": 5}, "lowest_empty_orbital": {"eV": 1.66, "percent_on_the_guest": 0}}}}}, "structure": {"host": {"relaxed_in": "r²SCAN+rVV10", "relaxed_by": "our DFT code", "cell": {"a": 3.305, "c": 13.093}, "sites": [["Mo", "2c", "1/3", "2/3", 0.25], ["Se", "4f", "1/3", "2/3", 0.6234]], "starting_structure": "a calculated one from the Materials Project"}, "defect_in_r²SCAN+rVV10": {"supercell_vectors_Å": [[9.916, 0.0, 0.0], [4.958, 8.588, 0.0], [0.0, 0.0, 13.093]], "the_16_nearest_atoms_from_the_guest_by_charge_Å": {"+2": [["Se", 0.0, -1.92, 1.65], ["Se", -1.66, 0.98, 1.66], ["Se", 0.01, 1.93, -1.66], ["Se", -1.67, -0.96, -1.67], ["Se", 1.68, -0.96, -1.66], ["Se", 1.67, 0.98, 1.66], ["Mo", -1.66, -0.95, 3.31], ["Mo", 1.66, -0.95, 3.3], ["Mo", 0.01, -1.92, -3.31], ["Mo", -1.65, 0.96, -3.31], ["Mo", 0.0, 1.93, 3.31], ["Mo", 1.67, 0.96, -3.31], ["Se", -3.31, -1.9, 1.66], ["Se", 3.32, -1.9, 1.65], ["Se", -3.31, 1.92, -1.66], ["Se", 3.32, 1.92, -1.66]], "0": [["Mo", -1.96, -1.13, 0.0], ["Mo", 1.97, -1.12, 0.0], ["Mo", 0.01, 2.27, 0.0], ["Se", 0.02, -1.94, 1.63], ["Se", 0.02, -1.95, -1.63], ["Se", -1.67, 1.0, 1.63], ["Se", -1.68, 1.0, -1.63], ["Se", 1.7, 0.99, -1.63], ["Se", 1.7, 0.98, 1.64], ["Mo", 0.01, -3.84, 0.0], ["Mo", -3.33, 1.93, 0.0], ["Mo", 3.33, 1.93, 0.0], ["Se", -3.38, -1.95, 1.79], ["Se", -3.38, -1.95, -1.79], ["Se", 3.41, -1.96, 1.77], ["Se", 3.41, -1.96, -1.78]], "-2": [["Se", 0.02, 0.0, -2.1], ["Mo", -1.74, -1.01, 1.29], ["Mo", -0.01, 2.01, 1.3], ["Mo", 1.74, -1.02, 1.3], ["Se", 0.0, -0.01, 2.87], ["Se", 1.61, 2.82, -0.48], ["Se", 3.25, -0.03, -0.49], ["Se", -1.62, 2.83, -0.48], ["Se", -3.26, -0.04, -0.49], ["Se", 1.64, -2.82, -0.48], ["Se", -1.65, -2.82, -0.49], ["Mo", -3.3, 1.89, 1.15], ["Mo", 3.3, 1.9, 1.14], ["Mo", 0.0, -3.81, 1.15], ["Se", 1.72, 2.88, 2.86], ["Se", -1.73, 2.88, 2.86]]}}}, "notes": {"on all the methods": ["Charges from +4 to −2 were calculated, in a supercell of 54 atoms whose images lie 9.9 Å apart. There, at one mean-value k-point, away from Γ, VASP relaxed 111 defect structures with PBEsol, and then, with r²SCAN+rVV10, the best at each charge that the defect held. A relaxation stops, often at its first step in the second functional, once it is predicted to gain under 4 meV more in the first or 8 meV in the second (16 after its first step), and that gain is counted. One that runs out of steps may have up to 50 meV left. The size correction (after Kumagai and Oba) uses a static permittivity of 6.8 to 16.4 by axis. That correction takes the crystal as uniform, and served for the search's comparisons of sites, structures and spins in PBEsol and r²SCAN+rVV10, and for relaxation energies. For the formation energies and levels it was then replaced, in each functional and supercell, by a like correction for a Gaussian charge in a stack of dielectric slabs, one for each layer, with 0.6 Å of vacuum between them and the same overall permittivities. That includes a dipole across the nearest gap between layers, whose size was matched to the far atoms' potentials. None of the tests against measurements used the slabs. Of the structures in PBEsol, 60 began from random places, at charges of +2, +1, 0, −1 and −2, and six of these came to no usable end. Where PBEsol left other forms near the best there, the lowest few were relaxed in r²SCAN+rVV10 too. Last, nine in PBEsol began from the best structure of a nearby charge. That stage found no clearly lower state that is counted.", "Only its likeliest places and some random ones were calculated, so a lower one may have been missed.", "A guest that takes a host atom's site, and leaves that atom between the others, can count as this defect too, but the search often misses such forms. The values aren't compared with those of the two as separate defects, which may cost less.", "Only the nearest neighbours are listed, so longer bonds may be left out.", "Every value leaves out spin–orbit coupling, which in r²SCAN+rVV10 hardly changes the host's gap.", "The host was relaxed with its symmetry kept. On a coarser k-mesh that both codes took, VASP's gap with the supercell's PAW files differs from our DFT code's in HSE06 by −0.001 eV (−0.1%), and in DD-RSH-CAM by +0.014 eV (+1.0%).", "DD-RSH-CAM's share of exact exchange comes from the electronic permittivity in r²SCAN, and wasn't made self-consistent. Fitted to the screening in the random-phase approximation on r²SCAN's bands, its inverse range is 1.35 Å⁻¹.", "The search can still miss a lower structure. In 91 settled defects of a random sample, twelve further random starting structures at each charge that they held lowered the least energy at some Fermi level by over 0.1 eV in 11, in r²SCAN's first supercell. The median of those falls was 0.4 eV (17% of the gap), and the largest 1.9 eV. Counting unstable charges too, 27 of 424 states fell by over 0.1 eV. This record's values include no such further random structures.", "To scale any error here, 0.1 eV is 7.2% of this crystal's gap in HSE06. The tests and other runs of ours that the methods' notes cite mostly used earlier builds of the programs."], "on r²SCAN+rVV10": ["Aligned by the mean electrostatic potential, HSE06's valence-band top lies 0.24 eV below r²SCAN+rVV10's, and its conduction-band bottom 0.18 eV above r²SCAN+rVV10's, whose gap is 0.98 eV with the supercell's settings. Unless it is said below, a deep level stays put while those edges move, so its depth changes by that edge's shift.", "With r²SCAN+rVV10, VASP also relaxed the states that are stable or nearly so in a larger supercell, of 114 atoms whose images lie 14.4 Å apart, and corrected them likewise. That changed their energies by −0.09 eV at +2, −0.09 eV at +1, −0.39 eV at 0, −0.07 eV at −1 and −0.15 eV at −2. In that cell they and the perfect crystal were last relaxed with four k-points in place of one, which by itself changed their energies by up to 0.01 eV. The results include those changes, while the structures and the relaxation that follows a capture are the first cell's. Any other charge takes the change of the nearest one that was repeated. Counting from the valence-band top, the first cell alone gave (+2/+1) at 0.76 eV; (+1/0) at 0.79 eV; (0/−2) at 0.96 eV. A still larger cell might move (+2/0), (0/−2) and the formation energy by up to as much again, either way.", "The level (+2/0) takes more than one electron at once (negative U), and there the charge +1 lies 0.13 eV higher. The level (0/−2) takes more than one electron at once (negative U), and there the charge −1 lies 0.27 eV higher.", "At a charge of +2, it has 6 Se at 2.55 Å. At a charge of 0, it has 3 Mo at 2.27 Å and 6 Se at 2.55 Å. At a charge of −2, it has 1 Se at 2.10 Å and 3 Mo at 2.40 Å, and one Se atom has moved 1.3 Å away from it, and two Se have formed a bond of 2.80 Å.", "From its element at 0 K, whatever else that would form, it costs 0.24 eV less.", "At a charge of +1 the defect can capture a hole from the valence-band top, which frees 0.75 eV. The atoms then move, by 1.1 amu^½ Å in mass-weighted distance, and give 0.03 eV to phonons, so the emission peaks at 0.73 eV. They relax too little within the cell for the phonons' energy to be told from noise, but by a classical estimate the band is 0.09 eV wide at half its height at 300 K. As it came, that energy is 23 meV, for a Huang–Rhys factor of 1.3, which is only for information. The two states' parabolas cross 4.5 eV up, which is the classical barrier to capture without light. Any error in HSE06's gap passes into these energies. This capture is at the level (+2/+1), 0.75 eV above the valence-band top and 0.64 eV below the conduction-band bottom. That isn't among the levels above, since the state at a charge of +1 misses being stable by 0.13 eV where it comes nearest. In that state, with one unpaired electron and 59% of the atoms' spin on four Mo and one Si, it has 6 Se at 2.54 Å. With so little relaxation the barrier can't be told from noise either. In our tests of an earlier version of this method in GaN, emission peaks were 0.15 to 0.9 eV too low, or 4 to 26% of its gap.", "Each layer's mean position in its plane was held, since in a supercell one defect can make whole layers slide, as it couldn't in a large crystal.", "With the Fermi level at the valence-band top, the formation energy is 3.91 eV at a charge of +4. By these runs that charge is never stable, and in a larger cell the defect may not keep it.", "The chemical potentials rest on energies at 0 K in r²SCAN+rVV10, by our DFT code, of the elements, the host and any competing phases, each relaxed within its symmetry and searched for lower magnetic states in small cells. Those phases were picked from lists of known and predicted crystals by earlier calculations and learned potentials' estimates, so one may have been missed. Unmeasured cells that seem to be only the host with a little of the guest weren't counted."], "on HSE06": ["Our DFT code then relaxed the perfect cell and seven of the defect's structures in HSE06, on the same lattice but without dispersion forces. The perfect cell's atoms moved by up to 0.02 Å, which gained 0.16 eV, and the defect's structures were given the same moves beforehand. The valence-band top and the gap of 1.41 eV are HSE06's by our DFT code for the crystal's own cell, whose atoms were relaxed likewise, but on a k-mesh and with its symmetry kept. That widened the gap by 0.02 eV.", "At each structure's end our DFT code searched for a lower electronic state, with the net spin free. The atoms were held in that search, so it can miss a state that is lower only once they have moved. For the states that count it found none more than 0.03 eV lower.", "With r²SCAN+rVV10, VASP also relaxed the states that are stable or nearly so in a larger supercell, of 114 atoms whose images lie 14.4 Å apart, and corrected them likewise. That changed their energies by −0.09 eV at +2, −0.09 eV at +1, −0.39 eV at 0, −0.07 eV at −1 and −0.15 eV at −2. In that cell they and the perfect crystal were last relaxed with four k-points in place of one, which by itself changed their energies by up to 0.01 eV. HSE06 wasn't run in that cell, and its energies at those charges are given the same changes. A still larger cell might move a level by up to as much again, either way. Any other charge takes the change of the nearest one that was repeated.", "As the Fermi level rises through the gap, the defect's charge goes from +2 to 0, then −2. (+2/0) lies 0.30 eV above the valence-band top and 1.11 eV below the conduction-band bottom. It takes more than one electron at once (negative U), and there the charge +1 lies 0.45 eV higher. (0/−2) lies 1.22 eV above the valence-band top and 0.20 eV below the conduction-band bottom. It takes more than one electron at once (negative U), and there the charge −1 lies 0.50 eV higher.", "Counting from the valence-band top, the study from r²SCAN+rVV10's energies, in HSE06's gap of 1.39 eV on r²SCAN's structure, has (+2/0) at 0.62 eV; (0/−2) at 1.07 eV.", "At a charge of +2, it has 6 Se at 2.56 Å. At a charge of 0, it has 3 Mo at 2.25 Å and 6 Se at 2.53 Å. At a charge of −2, it has 1 Se at 2.09 Å and 3 Mo at 2.40 Å, and one Se atom has moved 1.3 Å away from it, and two Se have formed a bond of 2.81 Å.", "The defect's own relaxation in HSE06 gained 0.02 eV at +4, 0.00 eV at +2, 0.00 eV at +1, 0.01 eV at 0, 0.01 eV at −1 and 0.01 eV at −2.", "The following capture's numbers are only for information, and aren't settled, since one of its two states isn't counted as stable. At a charge of +1 the defect can capture a hole from the valence-band top, which frees 0.75 eV. The atoms then move, by 1.1 amu^½ Å in mass-weighted distance, and give 0.03 eV to phonons, so the emission peaks at 0.72 eV. They relax too little within the cell for the phonons' energy to be told from noise, but by a classical estimate the band is 0.09 eV wide at half its height at 300 K. As it came, that energy is 25 meV, for a Huang–Rhys factor of 1.2, which is only for information. The two states' parabolas cross 4.5 eV up, which is the classical barrier to capture without light. Any error in HSE06's gap passes into these energies. This capture is at the level (+2/+1), 0.75 eV above the valence-band top and 0.66 eV below the conduction-band bottom. That isn't among the levels above, since the state at a charge of +1 misses being stable by 0.45 eV where it comes nearest. In that state, with one unpaired electron and 54% of the atoms' spin on four Mo and one Si, it has 6 Se at 2.56 Å.", "Each layer's mean position in its plane was held, since in a supercell one defect can make whole layers slide, as it couldn't in a large crystal. That near the conduction-band bottom, and at so high a charge, (0/−2) may not lie in the gap at all, given the error of the correction for the cell's size."], "on DD-RSH-CAM": ["Our DFT code then relaxed the perfect cell and seven of the defect's structures in DD-RSH-CAM, on the same lattice but without dispersion forces. The perfect cell's atoms moved by up to 0.02 Å, which gained 0.14 eV, and the defect's structures were given the same moves beforehand. The valence-band top and the gap of 1.38 eV are DD-RSH-CAM's by our DFT code for the crystal's own cell, whose atoms were relaxed likewise, but on a k-mesh and with its symmetry kept. That widened the gap by 0.02 eV. DD-RSH-CAM's share of exact exchange falls from 100% at short range to 8% at long range, which is the inverse of the crystal's electronic permittivity, and is half way between at 0.4 Å. Where a band edge is made of d levels whose shell isn't full, DD-RSH-CAM's gap can be far too wide: by 1 to 3 eV in the monoxides from MnO to NiO (Liu et al., 2020, J. Phys.: Condens. Matter 32, 015502). In our tests it is 0.7 eV too wide in TiO₂, whose shell is empty, and in LiCoO₂, whose cobalt has no moment, it is 6.5 eV where HSE06 gives 4.2.", "At each structure's end our DFT code searched for a lower electronic state, with the net spin free. The atoms were held in that search, so it can miss a state that is lower only once they have moved. For the states that count it found none more than 0.03 eV lower.", "With r²SCAN+rVV10, VASP also relaxed the states that are stable or nearly so in a larger supercell, of 114 atoms whose images lie 14.4 Å apart, and corrected them likewise. That changed their energies by −0.09 eV at +2, −0.09 eV at +1, −0.39 eV at 0, −0.07 eV at −1 and −0.15 eV at −2. In that cell they and the perfect crystal were last relaxed with four k-points in place of one, which by itself changed their energies by up to 0.01 eV. DD-RSH-CAM wasn't run in that cell, and its energies at those charges are given the same changes. A still larger cell might move a level by up to as much again, either way. Any other charge takes the change of the nearest one that was repeated.", "As the Fermi level rises through the gap, the defect's charge goes from +2 to 0, then −2. (+2/0) lies 0.36 eV above the valence-band top and 1.02 eV below the conduction-band bottom. It takes more than one electron at once (negative U), and there the charge +1 lies 0.38 eV higher. (0/−2) lies 1.19 eV above the valence-band top and 0.20 eV below the conduction-band bottom. It takes more than one electron at once (negative U), and there the charge −1 lies 0.47 eV higher.", "Counting from the valence-band top, the study from r²SCAN+rVV10's energies, in HSE06's gap of 1.4 eV, has (+2/0) at 0.62 eV; (0/−2) at 1.07 eV. That puts (+2/0) 0.77 eV and (0/−2) 0.32 eV below HSE06's conduction-band bottom.", "At a charge of +2, it has 6 Se at 2.56 Å. At a charge of 0, it has 3 Mo at 2.25 Å and 6 Se at 2.53 Å. At a charge of −2, it has 1 Se at 2.10 Å and 3 Mo at 2.40 Å, and one Se atom has moved 1.3 Å away from it, and two Se have formed a bond of 2.80 Å.", "The defect's own relaxation in DD-RSH-CAM gained 0.01 eV at +4, 0.00 eV at +2, 0.00 eV at +1, 0.01 eV at 0, 0.01 eV at −1 and 0.02 eV at −2.", "The following capture's numbers are only for information, and aren't settled, since one of its two states isn't counted as stable. At a charge of −2 the defect can capture a hole from the valence-band top, which frees 0.71 eV. The atoms then move, by 2.7 amu^½ Å in mass-weighted distance, and give 0.09 eV to phonons, so the emission peaks at 0.63 eV. By the forces that set off that motion, the phonons' mean energy is 22 meV, and so the Huang–Rhys factor is 4.1. That makes the band 0.10 eV wide at half its height in the cold, and 0.16 eV at 300 K. The two states' parabolas cross 1.1 eV up, which is the classical barrier to capture without light. Any error in DD-RSH-CAM's gap passes into these energies. This capture is at the level (−1/−2), 0.71 eV above the valence-band top and 0.67 eV below the conduction-band bottom. That isn't among the levels above, since the state at a charge of −1 misses being stable by 0.47 eV where it comes nearest. In that state, with one unpaired electron and 63% of the atoms' spin on one Se and two Mo, it has 1 Se at 2.10 Å and 3 Mo at 2.36 to 2.43 Å, and one Se atom has moved 1.4 Å away from it, and two Se have formed a bond of 2.74 Å.", "Each layer's mean position in its plane was held, since in a supercell one defect can make whole layers slide, as it couldn't in a large crystal. That near the conduction-band bottom, and at so high a charge, (0/−2) may not lie in the gap at all, given the error of the correction for the cell's size."]}, "run_times": ["HSE06 single point, with a search for lower states, in our DFT code, 2 runs (54 to 55 atoms): 117 to 351 s each on 8 vCPUs (AMD EPYC).", "HSE06 relaxation, with a search for lower states, in our DFT code, 8 runs (54 to 55 atoms): 194 to 3,106 s each on 8 vCPUs (AMD EPYC, Intel Xeon).", "HSE06 band edges of the host in our DFT code (6 atoms): 7 s on 16 vCPUs (AMD EPYC).", "HSE06 relaxation of the host's own cell in our DFT code (6 atoms): 10 s on 8 vCPUs (AMD EPYC).", "HSE06 band edges of the host in our DFT code (6 atoms): 25 s on 8 vCPUs (Intel Xeon).", "DD-RSH-CAM single point, with a search for lower states, in our DFT code, 2 runs (54 to 55 atoms): 367 to 1,468 s each on 8 vCPUs (AMD EPYC, Intel Xeon).", "DD-RSH-CAM relaxation, with a search for lower states, in our DFT code, 8 runs (54 to 55 atoms): 278 to 6,744 s each on 8 vCPUs (AMD EPYC, Intel Xeon).", "DD-RSH-CAM band edges of the host in our DFT code (6 atoms): 7 s on 16 vCPUs (AMD EPYC).", "DD-RSH-CAM relaxation of the host's own cell in our DFT code (6 atoms): 13 s on 8 vCPUs (AMD EPYC).", "DD-RSH-CAM band edges of the host in our DFT code (6 atoms): 30 s on 8 vCPUs (Intel Xeon).", "HSE06 single point of a reference in our DFT code (2 atoms): 7 s on 8 vCPUs (AMD EPYC).", "r²SCAN+rVV10 single point, with a search for lower states, in our DFT code, 4 runs (54 to 55 atoms): 124 to 347 s each on 8 vCPUs (AMD EPYC, Intel Xeon).", "r²SCAN+rVV10 single point of a reference in our DFT code (2 atoms): 3 s on 8 vCPUs (AMD EPYC)."]}